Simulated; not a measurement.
{"material": "A free film of tetragonal (P4₂/nmc) ZrO2 with (101) faces, 5 layers of cations thick, at its crystal's own lattice, with 5 × (H2O taken up) on each face of the cell", "series": ["A free film of tetragonal (P4₂/nmc) ZrO2 with (101) faces, 5 layers of cations thick, at its crystal's own lattice, with both faces ended alike. What changes is the ending.", "A free film of a compound in the phase tetragonal (P4₂/nmc) with (101) faces, 5 layers of cations thick, at its crystal's own lattice, with 5 × (H2O taken up) on each face of the cell. What changes is the compound.", "A free film of ZrO2 with faces that come from the fluorite cube's {111}, 5 layers of cations thick, at its crystal's own lattice, with 5 × (H2O taken up) on each face of the cell. What changes is the phase and its face.", "A free film of tetragonal (P4₂/nmc) ZrO2 with (101) faces, 5 layers of cations thick, at its crystal's own lattice, with n × (H2O taken up) on each face of the cell. What changes is the number n."], "method": "Plane-wave PAW DFT in VASP 6.6.1, with static nuclei and a 600 eV cutoff, on a neutral periodic film of Zr20O50H20 with 14 Å of vacuum and a dipole correction. It was cut from the crystal's r²SCAN+rVV10 structure (indexed on a cell of 3.595, 3.595 and 5.204 Å at 90.0°, 90.0° and 90.0°), with a face of 7.189 × 7.275 Å at 60.4°. Energies are on a 1×2 k-mesh that is shifted off Γ. Levels are on a 2×2 one with Γ, which can miss a band's edge, and so are HSE06's energies, as differences from r²SCAN+rVV10's. One-shot HSE06 is HSE06's energy and levels on r²SCAN+rVV10's orbitals, without self-consistency. There is no vibrational energy, substrate or electrode. The learned potential PET-MAD, with an electrostatic term of ours, relaxed 822 arrangements of a face on 1 cut of the crystal, with the inside held, and then 48 whole films. It also relaxed 18 starts made from the forms that like films take at another thickness or strain, in a smaller cell or in a like compound. With steps from PET-MAD, r²SCAN+rVV10 relaxed 3 structures, and this is the lowest that keeps the phase. The others ended +0.00 and +0.05 eV from it. No larger cell was searched, and no other phase unless this film or a like one fell into it. Every atom was free, with no symmetry. The other functionals' values are single points on that structure and on its crystal's. By our own marks, a film keeps its phase if at most a twentieth of its middle layers' bonds break, as few are new, and as vectors they lie within 0.3 Å of the crystal's on average, and keep 40% of the differences between their lengths. A bond that moves by over 1.2 Å counts as broken.", "known_errors": ["r²SCAN+rVV10's adsorption energies of water, with no vibrations, against 10 heats measured on oxides' powders: 39% off on average (our mark is 25%), and 10 are too large in size; the changes between them are 59% off (mark 50%), and 26 of 33 go the right way. This missed our marks.", "r²SCAN+rVV10's adsorption energies of water and ammonia, with no vibrations, against 6 from thermal desorption off single faces of TiO2 and MgO: 24% off on average (our mark is 25%), and 5 are too large in size; the changes between them are 40% off (mark 50%), and 6 of 6 go the right way. This met our marks.", "r²SCAN+rVV10's surface energies with water, against 7 measured on powders: 62% off on average (our mark is 25%), and 0 are too large in size; the changes between them are 92% off (mark 50%), and 13 of 17 go the right way. This missed our marks.", "The crystals' ionisation energies in HSE06, one-shot or self-consistent, against 9 from photoemission on oxides and GaN: 7% off on average (our mark is 10%), and 3 are too large in size; the changes between them are 71% off (mark 50%), and 24 of 27 go the right way. This missed our marks.", "A search with twice the effort, from another seed, found a lower form, by over 0.02 J/m², in 3 of 34 films with an ending or moved ions that keep their phase. The largest gain was 0.09 J/m², or 8% of their mean surface energy.", "The records give the forms so found, but a film with no such start may have missed as much.", "With hydrogen on the faces, the levels depend on which of several nearly tied arrangements is lowest. In 33 of our first 94 watered films with several forms, those within 0.1 eV of each other differed by over 0.5 eV in the vacuum's step, and by up to 1.9 eV, or 30% of an ionisation energy.", "In PBEsol, Quantum ESPRESSO's energies for each area differ from VASP's by 1.1% on average, in 82 of our bare films.", "On average over the 319 of our bare ZrO2 films that had both, one-shot HSE06 differs from self-consistent HSE06 by 0.2% in the energy for each area, +0.05 eV (+0.6%) in the ionisation energy and +0.12 eV (+2.4%) in the gap."], "doubts": ["Some of these results are doubtful; see the notes after them."], "thickness_at_the_crystal's_density_nm": 1.48, "r²SCAN+rVV10_phase": "Of the 64 bonds that its middle has as cut, it has broken 0, and it has made 0 new. As vectors they lie 0.03 Å from the crystal's, and have 105% of the differences between their lengths. The coordination there is 6.5. So it keeps its phase.", "energies": {"about": "The film's energy over that of its crystal and the gases, for the area of its two faces, so it's their mean. The cell takes up 10 H2O, as free molecules at 0 K.", "surface_energy_J_per_m2": {"r²SCAN+rVV10": -0.561, "r²SCAN": -0.552, "PBEsol": -0.599, "LDA": -1.026, "one-shot HSE06": -0.361}, "the_compound's_usual_phase": "monoclinic (P2₁/c)", "the_film's_energy_over_that_phase's_crystal_and_the_gases_meV_per_cation": {"r²SCAN+rVV10": -98.4, "r²SCAN": -76.8, "PBEsol": -91.3, "LDA": -236.6, "one-shot HSE06": -5.9}, "its_own_crystal's_part_of_that_meV_per_cation": {"r²SCAN+rVV10": 60.9, "r²SCAN": 79.8, "PBEsol": 78.7, "LDA": 54.7, "one-shot HSE06": 96.6}, "coverage": "11.00 × (H2O taken up) per nm²", "energy_of_the_change_from_the_bare_film_eV": {"for": "each (H2O taken up)", "r²SCAN+rVV10": -1.148, "r²SCAN": -1.016, "PBEsol": -1.016, "LDA": -1.384, "one-shot HSE06": -0.863, "methods_agree_on_the_sign": "yes"}}, "r²SCAN+rVV10_stress": {"about": "The film's stress beyond its crystal's, as the mean of its two faces. It's positive where a face would shrink, and x is along the cell's first axis.", "surface_stress_N_per_m": {"xx": -1.16, "yy": 1.04, "xy": -0.05}}, "levels_eV": {"the_top's_vacuum_over_the_bottom's": {"r²SCAN+rVV10": -1.21, "r²SCAN": -1.21, "PBEsol": -1.21, "LDA": -1.24}, "about_the_edges": "Against the vacuum beside each face. The film's own edges are its last filled and first empty levels, wherever in the film they lie. The crystal's edges are those of the bulk, placed by the mean potential at the middle layers' cations, so they leave out surface states and confinement.", "the_film's_own_edges": {"r²SCAN+rVV10": {"top": {"ionisation_energy": 5.43, "electron_affinity": 0.67}, "bottom": {"ionisation_energy": 6.63, "electron_affinity": 1.88}, "gap": 4.76}, "one-shot HSE06": {"top": {"ionisation_energy": 6.16, "electron_affinity": 0.63}, "bottom": {"ionisation_energy": 7.37, "electron_affinity": 1.84}, "gap": 5.53}}, "the_crystal's_edges": {"r²SCAN+rVV10": {"top": {"ionisation_energy": 5.38, "electron_affinity": 0.79}, "bottom": {"ionisation_energy": 6.59, "electron_affinity": 2.0}, "gap": 4.59}, "one-shot HSE06": {"top": {"ionisation_energy": 6.09, "electron_affinity": 0.3}, "bottom": {"ionisation_energy": 7.3, "electron_affinity": 1.51}, "gap": 5.79}}, "change_in_the_crystal's_ionisation_energy_from_the_bare_film_as_the_faces'_mean": {"r²SCAN+rVV10": -1.6, "one-shot HSE06": -1.6, "methods_agree_on_the_sign": "yes"}}, "r²SCAN+rVV10_structure": {"about": "Coordinations are Hoppe's effective ones, with their weighted bond lengths. An anion's charge is Bader's, with its hydrogens'. A face's anions are those down to 1.2 Å under its outer layer of cations.", "space_group_within_0.05_A": "P1", "its_cut_leaves_two_like_faces": true, "the_crystal": {"coordination": 6.7, "bond_A": 2.156, "bader_charge_e": 2.69, "anions": ["8 O on 4 cations at 2.23 Å, -1.34 e"]}, "layers_of_cations_from_the_top": {"coordination": [6.0, 6.5, 6.5, 6.5, 6.0], "bond_A": [2.132, 2.152, 2.153, 2.153, 2.131], "bader_charge_e": [2.69, 2.69, 2.69, 2.69, 2.69]}, "spacings_between_them_A": [2.986, 2.97, 2.97, 2.985], "their_changes_from_the_crystal's_percent": [1.0, 0.4, 0.4, 0.9], "each_face's_anions_and_any_foreign_ones_inside": {"top": ["2 O on 3 cations at 2.09 Å, -1.29 e", "4 O on 4 cations at 2.25 Å, -1.33 e", "2 OH on 1 cation at 2.13 Å, -0.70 e", "2 OH on 3 cations at 2.36 Å, -0.72 e", "1 OH2 on 0 cations, -0.01 e", "2 OH2 on 1 cation at 2.49 Å, -0.02 e"], "bottom": ["2 O on 3 cations at 2.09 Å, -1.29 e", "4 O on 4 cations at 2.25 Å, -1.33 e", "2 OH on 1 cation at 2.13 Å, -0.69 e", "2 OH on 3 cations at 2.36 Å, -0.72 e", "1 OH2 on 0 cations, -0.01 e", "2 OH2 on 1 cation at 2.47 Å, -0.02 e"]}, "cell_A": [[7.189, 0.0, 0.0], [3.595, 6.325, 0.0], [0.0, 0.0, 34.1]], "fractional_positions": {"H": "0.3797 0.7062 0.7947; 0.3437 0.8568 0.7591; 0.7281 0.4725 0.7423; 0.2928 0.4721 0.7419; 0.0610 0.1652 0.7308; 0.2714 0.1705 0.7301; 0.5738 0.1425 0.7283; 0.7821 0.1458 0.7280; 0.9183 0.6571 0.7173; 0.4222 0.6474 0.7169; 0.4862 0.0027 0.2528; 0.0092 0.0027 0.2528; 0.6505 0.4903 0.2418; 0.3574 0.4908 0.2418; 0.8542 0.5035 0.2396; 0.1405 0.5040 0.2396; 0.1645 0.1701 0.2283; 0.6556 0.1865 0.2271; 0.4584 0.7932 0.2111; 0.2479 0.7938 0.2110", "O": "0.4295 0.7091 0.7687; 0.2180 0.0671 0.7291; 0.7290 0.0439 0.7261; 0.8122 0.3656 0.7232; 0.3224 0.3639 0.7228; 0.9253 0.6482 0.6892; 0.4220 0.6509 0.6885; 0.9608 0.0804 0.6690; 0.4589 0.0806 0.6688; 0.0902 0.3181 0.6418; 0.5920 0.3170 0.6417; 0.6395 0.7214 0.6337; 0.1355 0.7224 0.6335; 0.2682 0.9623 0.5981; 0.7673 0.9630 0.5980; 0.3045 0.3903 0.5885; 0.8040 0.3913 0.5880; 0.4377 0.6228 0.5549; 0.9387 0.6220 0.5548; 0.9755 0.0487 0.5457; 0.4743 0.0486 0.5457; 0.6078 0.2828 0.5111; 0.1078 0.2830 0.5110; 0.6438 0.7111 0.5020; 0.1436 0.7113 0.5020; 0.7779 0.9427 0.4677; 0.2779 0.9428 0.4677; 0.3140 0.3710 0.4587; 0.8136 0.3710 0.4587; 0.9467 0.6051 0.4240; 0.4467 0.6052 0.4240; 0.9832 0.0313 0.4149; 0.4840 0.0314 0.4148; 0.1180 0.2624 0.3819; 0.6175 0.2634 0.3811; 0.1538 0.6911 0.3716; 0.6535 0.6912 0.3716; 0.7836 0.9313 0.3362; 0.2829 0.9326 0.3360; 0.3306 0.3361 0.3280; 0.8316 0.3362 0.3280; 0.4626 0.5729 0.3011; 0.9625 0.5733 0.3009; 0.9939 0.0042 0.2808; 0.5006 0.0040 0.2808; 0.6025 0.2932 0.2471; 0.1061 0.2864 0.2469; 0.6981 0.5981 0.2426; 0.2021 0.5986 0.2426; 0.3075 0.8853 0.2053", "Zr": "0.7845 0.4298 0.6620; 0.2857 0.4300 0.6613; 0.7775 0.9457 0.6576; 0.2763 0.9480 0.6572; 0.6236 0.7522 0.5728; 0.1227 0.7529 0.5727; 0.6198 0.2600 0.5712; 0.1193 0.2606 0.5711; 0.4618 0.0747 0.4855; 0.9620 0.0747 0.4854; 0.9597 0.5793 0.4843; 0.4597 0.5792 0.4843; 0.3024 0.3935 0.3986; 0.8025 0.3936 0.3986; 0.7989 0.9007 0.3971; 0.2985 0.9017 0.3968; 0.1457 0.7066 0.3123; 0.6459 0.7065 0.3123; 0.6374 0.2233 0.3087; 0.1367 0.2250 0.3077"}}, "notes_on_the_results": {"doubts": ["Some of its molecules are on no cation, and can turn at little cost, so its levels and the vacuum's step are those of just one of many nearly tied arrangements."]}, "run_times": ["a crystal's r²SCAN+rVV10 relaxation in VASP, with steps from PET-MAD, 2 runs (12 atoms): 274 to 305 s each on 16 vCPUs (AMD EPYC).", "a search of the faces with the learned potential PET-MAD, 5 runs (60 to 90 atoms): 182 to 1,345 s each on 16 vCPUs (AMD EPYC, Intel Xeon).", "a film's r²SCAN+rVV10 relaxation in VASP, with steps from PET-MAD, 2 runs (60 atoms): 1,283 to 1,482 s each on 16 vCPUs (AMD EPYC).", "a film's r²SCAN+rVV10 relaxation in VASP, with steps from PET-MAD, 3 runs (90 atoms): 915 to 1,277 s each on 32 vCPUs (AMD EPYC).", "relaxations with the learned potential PET-MAD, 6 runs (60 to 90 atoms): 44 to 245 s each on 8 vCPUs (AMD EPYC, Intel Xeon).", "a film's single points in VASP, in r²SCAN+rVV10, r²SCAN, PBEsol and the LDA, with Bader's charges by critic2 (90 atoms): 966 s on 32 vCPUs (AMD EPYC).", "a film's one-shot HSE06 single point in VASP, after one in r²SCAN+rVV10 (90 atoms): 1,442 s on 32 vCPUs (AMD EPYC).", "a crystal's single points in VASP, in r²SCAN+rVV10, r²SCAN, PBEsol and the LDA, with Bader's charges by critic2 (12 atoms): 263 s on 8 vCPUs (AMD EPYC).", "a crystal's one-shot HSE06 single point in VASP, after one in r²SCAN+rVV10, 3 runs (12 atoms): 183 to 312 s each on 8 vCPUs (AMD EPYC).", "a crystal's single points in VASP, in r²SCAN+rVV10, r²SCAN, PBEsol and the LDA, with Bader's charges by critic2, 2 runs (12 atoms): 155 to 179 s each on 16 vCPUs (AMD EPYC).", "a film's single points in VASP, in r²SCAN+rVV10, r²SCAN, PBEsol and the LDA, with Bader's charges by critic2 (60 atoms): 1,473 s on 16 vCPUs (AMD EPYC).", "a film's one-shot HSE06 single point in VASP, after one in r²SCAN+rVV10 (60 atoms): 1,284 s on 16 vCPUs (AMD EPYC).", "a molecule's r²SCAN+rVV10 relaxation in VASP, and its single points in the other functionals (3 atoms): 457 s on 16 vCPUs (AMD EPYC)."]}